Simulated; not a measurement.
{"formula": "Ge4As2Te7", "space_group": "R-3m", "property": "phonon spectrum", "method": {"name": "harmonic phonons by finite displacements in r²SCAN+rVV10", "program": "Our DFT code for the forces and phonopy 4.13 for the interpolation, with our own scripts for the force constants and sums", "known_error": "In our tests of r²SCAN, 11 of 136 crystals with a measured structure had an imaginary mode, and in 7 crystals whose lowest mode was at 20i to 73i cm⁻¹, VASP's lay within 9 cm⁻¹ of it."}, "notes": ["The force constants are from frozen waves at 4 distinct wavevectors, on a superlattice that is at least 8 Å across. One 10.5 Å across wasn't run, since it might have passed our limits on one calculation's memory, time or number of runs.", "The band gap in r²SCAN+rVV10 is too small for Born charges, so the LO–TO splitting is left out near Γ, and the top of each band of modes may be too low. So may the highest frequency, and any gap between the bands may be too wide or not be real.", "The zone's boundary is listed only where a wave doubles the cell.", "The dispersion's lines are in the reciprocal axes of the conventional cell, and run from Γ up to the wave that doubles the primitive cell. A point with * is interpolated, which is least sure for the lowest branches, and can make a real mode imaginary. On a superlattice under 10 Å across, a low mode with * can be off by half or more, as one was in our test of HfVGe. Without the LO–TO splitting, its longitudinal modes may be too low at ζ = 0, and any interpolated point is less sure.", "A negative frequency is an imaginary one.", "Wavevectors q are in the reciprocal axes of the conventional cell.", "The values leave out spin–orbit coupling.", "The remaining notes are on the crystal's structure and ground state.", "With spin–orbit coupling a gap in r²SCAN+rVV10 is usually too narrow, so it needn't be nearer the real one than the gap without."], "caution": "Some of these results are doubtful; see the notes after them.", "values": {"has_imaginary_modes": true, "most_imaginary_frequency_cm-1": -86, "most_imaginary_at": "Γ", "highest_frequency_cm-1": 190, "optical_frequencies_at_gamma_cm-1": [-86, -86, -5, -5, 35, 36, 36, 52, 59, 59, 62, 62, 77, 77, 78, 79, 94, 94, 96, 96, 101, 110, 110, 115, 117, 117, 121, 121, 122, 122, 123, 155, 165, 169, 187, 190], "frequencies_at_zone_boundary_cm-1": {"q = (0, 0, 3/2)": [-72, -72, -23, -23, 13, 13, 14, 28, 38, 38, 39, 39, 57, 59, 59, 78, 78, 78, 93, 93, 99, 102, 102, 110, 110, 115, 116, 116, 120, 120, 123, 123, 123, 134, 155, 165, 169, 189, 189], "q = (0, 1/2, 1)": [-27, -3, 7, 30, 58, 60, 60, 62, 70, 72, 72, 73, 75, 81, 81, 82, 86, 89, 90, 90, 94, 96, 99, 101, 101, 102, 106, 111, 112, 113, 116, 117, 120, 122, 122, 143, 161, 173, 173], "q = (1/2, 0, 1/2)": [-27, -19, 29, 30, 54, 57, 59, 64, 69, 73, 73, 74, 75, 79, 80, 82, 85, 87, 89, 92, 95, 97, 100, 101, 103, 105, 107, 111, 112, 113, 115, 117, 120, 122, 122, 140, 161, 173, 173]}, "dispersion_cm-1": {"(ζ, 0, 0)": {"ζ = 0": [-86, -86, -5, -5, 0, 0, 0, 35, 36, 36, 52, 59, 59, 62, 62, 77, 77, 78, 79, 94, 94, 96, 96, 101, 110, 110, 115, 117, 117, 121, 121, 122, 122, 123, 155, 165, 169, 187, 190], "ζ = 3/4*": [42, 44, 47, 50, 59, 63, 63, 68, 70, 71, 73, 75, 77, 81, 82, 82, 86, 89, 92, 92, 96, 97, 100, 101, 104, 104, 104, 106, 109, 111, 115, 122, 124, 126, 132, 133, 144, 160, 163], "ζ = 3/2": [-27, -3, 7, 30, 58, 60, 60, 62, 70, 72, 72, 73, 75, 81, 81, 82, 86, 89, 90, 90, 94, 96, 99, 101, 101, 102, 106, 111, 112, 113, 116, 117, 120, 122, 122, 143, 161, 173, 173]}, "(ζ, ζ, 0)": {"ζ = 0": [-86, -86, -5, -5, 0, 0, 0, 35, 36, 36, 52, 59, 59, 62, 62, 77, 77, 78, 79, 94, 94, 96, 96, 101, 110, 110, 115, 117, 117, 121, 121, 122, 122, 123, 155, 165, 169, 187, 190], "ζ = 1/3*": [54, 55, 64, 64, 65, 68, 69, 70, 85, 86, 86, 86, 87, 89, 91, 92, 93, 95, 98, 98, 101, 101, 102, 102, 103, 104, 105, 111, 111, 116, 118, 118, 119, 119, 119, 124, 124, 130, 130], "ζ = 1/2": [-27, -3, 7, 30, 58, 60, 60, 62, 70, 72, 72, 73, 75, 81, 81, 82, 86, 89, 90, 90, 94, 96, 99, 101, 101, 102, 106, 111, 112, 113, 116, 117, 120, 122, 122, 143, 161, 173, 173]}, "(0, 0, ζ)": {"ζ = 0": [-86, -86, -5, -5, 0, 0, 0, 35, 36, 36, 52, 59, 59, 62, 62, 77, 77, 78, 79, 94, 94, 96, 96, 101, 110, 110, 115, 117, 117, 121, 121, 122, 122, 123, 155, 165, 169, 187, 190], "ζ = 3/4*": [-80, -80, -14, -14, 8, 8, 9, 31, 37, 37, 52, 52, 55, 59, 59, 78, 78, 78, 93, 93, 97, 99, 99, 107, 110, 110, 116, 116, 117, 121, 121, 123, 123, 123, 156, 166, 170, 188, 190], "ζ = 3/2": [-72, -72, -23, -23, 13, 13, 14, 28, 38, 38, 39, 39, 57, 59, 59, 78, 78, 78, 93, 93, 99, 102, 102, 110, 110, 115, 116, 116, 120, 120, 123, 123, 123, 134, 155, 165, 169, 189, 189]}}, "density_of_states": {"bin_width_cm-1": 10, "percent_of_modes": [0, 0, 1, 2, 4, 4, 7, 12, 13, 13, 15, 10, 6, 3, 2, 3, 2, 1, 0], "percent_imaginary": 0.9}, "mean_frequency_cm-1": null, "zero_point_energy_meV_per_atom": null, "vibrational_entropy_J_per_K_mol_atoms": null, "isochoric_heat_capacity_J_per_K_mol_atoms": null}, "structure": {"cell": {"a": 4.141, "c": 71.052}, "sites": [["Ge", "6c", 0, 0, 0.0737], ["Ge", "6c", 0, 0, 0.3088], ["As", "6c", 0, 0, 0.4569], ["Te", "3a", 0, 0, 0], ["Te", "6c", 0, 0, 0.145], ["Te", "6c", 0, 0, 0.2358], ["Te", "6c", 0, 0, 0.3822]], "relaxed_in": "r²SCAN+rVV10", "starting_structure": "a calculated one from the Materials Project"}, "ground_state": {"method": "r²SCAN+rVV10", "program": "our DFT code", "energy_above_hull_meV_per_atom": 38, "magnetic_order": "none"}, "notes_on_the_results": {"notes": ["With so small a gap the electrons are smeared by 0.15 eV, as a metal's are, which can put some of them across it.", "There are imaginary modes at 4 of the 4 wavevectors that were calculated. The lowest calculated mode is 86i cm⁻¹ at Γ. It has 42% of its kinetic energy on Ge, 34% on Te and 24% on As, and moves the atoms mostly perpendicular to c. So the crystal would distort at 0 K, unless zero-point motion prevents it. Heat can make such a structure stable, which harmonic phonons can't show.", "The sums over the modes don't count as values, since they need every mode to be real. With every imaginary mode, which is 0.9% of all, taken as a real one of the same size, the sums over the zone give a mean frequency of 94 cm⁻¹, a zero-point energy of 17.4 meV per atom, and at 298 K an entropy of 46.6 and a heat capacity of 24.5 J/(K·mol of atoms).", "The remaining notes are on the crystal's structure and ground state.", "In r²SCAN+rVV10, a gap as narrow as this crystal's is often half the real one, or less."]}, "run_times": {"this_property": ["Our DFT code, r²SCAN+rVV10 single point, 50 runs: from 14 s (13 atoms, 392 k-points) to 2.7 min (26 atoms, 196 k-points) on 16 vCPUs (AMD EPYC), summing to 94 min.", "phonopy, phonon spectrum and thermal properties from given force constants (13 atoms): 2 s on 4 vCPUs (AMD EPYC).", "phonopy, phonon density of states from given force constants (13 atoms): 1 s on 4 vCPUs (AMD EPYC).", "phonopy, phonon dispersion from given force constants (13 atoms): 2 s on 4 vCPUs (AMD EPYC).", "Together these used 25 vCPU-hours."]}}